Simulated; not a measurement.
{"formula": "RbCuZrS3", "space_group": "Cmcm", "property": "relaxed structure and ground state", "method": {"name": "revPBE+D3", "program": "dft", "in_general": "The crystal is relaxed with density functional theory in a plane-wave PAW code, using revPBE+D3, with spin. That is revPBE, a GGA functional, with the D3(BJ) correction for dispersion forces. DFT starts from a learned potential's guess (PET-MAD or PET-OMat) where that lies near the starting structure, and from the starting structure too where the guess goes far. A few collinear magnetic orders are tried wherever a moment survives, and the relaxation keeps the starting symmetry unless such an order lowers it. All this is at 0 K, for perfectly ordered crystals, without zero-point energy, spin–orbit coupling or a Hubbard U."}, "structure": {"cell": {"a": 3.697, "b": 14.507, "c": 9.686}, "sites": [["Rb", "4c", 0, 0.2566, 0.25], ["Cu", "4c", 0, 0.5357, 0.25], ["Zr", "4a", 0, 0, 0], ["S", "4c", 0, 0.9393, 0.25], ["S", "8f", 0, 0.3806, 0.5506]], "relaxed_in": "revPBE+D3", "starting_structure": "a calculated one from the Alexandria database", "before_relaxation": {"space_group": "Cmcm", "cell": {"a": 3.785, "b": 14.941, "c": 9.861}, "sites": [["Rb", "4c", 0, 0.2562, 0.25], ["Cu", "4c", 0, 0.5328, 0.25], ["Zr", "4a", 0, 0, 0], ["S", "4c", 0, 0.94, 0.25], ["S", "8f", 0, 0.385, 0.5535]]}}, "values": {"volume_Å3_per_atom": 21.65, "density_g_per_cm3": 4.3, "formation_energy_eV_per_atom": -1.321, "band_gap_eV": 0.58, "least_direct_gap_eV": 0.58, "magnetic_order": "none"}, "notes_on_the_results": {"notes": ["Relaxed RbCuZrS₃: space group Cmcm, 12 atoms in the primitive cell, 21.65 Å³ per atom, 4.30 g/cm³", "Neighbours: Rb has 8 S (2 at 3.23, 4 at 3.33 and 2 at 3.42 Å). Cu has 4 S (2 at 2.28 and 2 at 2.32 Å) and 4 Zr at 3.09 Å [CuS₄ tetrahedron, angles 106 to 116°]. Zr has 6 S at 2.58 Å and 4 Cu at 3.09 Å [ZrS₆ octahedron]. S1 has 2 Cu at 2.32 Å (106° apart), 2 Zr at 2.58 Å and 2 Rb at 3.23 Å. S2 has 1 Cu at 2.28 Å, 2 Zr at 2.58 Å and 3 Rb (2 at 3.33 and 1 at 3.42 Å). The shortest Rb–Rb distance is 3.70 Å, Cu–Cu 3.70 Å, Zr–Zr 3.70 Å and Rb–Cu 3.70 Å.", "Formation energy: −1.321 eV per atom, from bcc Rb (space group Im-3m), fcc Cu (space group Fm-3m), hcp Zr (space group P6_3/mmc) and orthorhombic S₈ (space group Fddd).", "Magnetism: no moments survive from a start with parallel spins.", "Band gap (revPBE+D3): 0.58 eV, direct, at Γ."]}, "run_times": {"this_calculation": ["The learned potential PET-MAD, first guess at the structure, which DFT may not use (12 atoms): 14 s on 4 vCPUs (Intel Xeon).", "revPBE+D3 single point, 3 runs (12 atoms): from 8 s (48 k-points, spin-polarised) to 10 s (192 k-points) on 4 vCPUs (AMD EPYC), summing to 26 s.", "revPBE+D3 relaxation (12 atoms, 80 k-points, 6 steps): 13 s on 4 vCPUs (AMD EPYC).", "revPBE+D3 single point with band energies (12 atoms, 120 k-points, bands at 118 k-points): 6 s on 16 vCPUs (AMD EPYC).", "revPBE+D3 single point with band energies (12 atoms, 120 k-points, bands at 4 k-points): 6 s on 4 vCPUs (AMD EPYC).", "s-dftd3, D3 dispersion energies at several volumes (12 atoms): 1 s on 4 vCPUs (AMD EPYC).", "Together these used 5.6 vCPU-minutes."]}}